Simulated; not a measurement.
{"formula": "P", "space_group": "P-1", "property": "point defect", "of": {"defect": "interstitial Cu"}, "method": {"name": "HSE06 supercell at one k-point, with the atoms held where r²SCAN+rVV10 left them after a search in PBEsol, and corrected for its size", "program": "VASP 6.6.1, with our DFT code for the band gap and the permittivities, and pydefect 0.10.1 for the correction", "known_error": "Twelve levels of V to Ni in five semiconductors, none an oxide or halide, lay 0.2 eV too near the valence band on average and up to 0.75."}, "notes": ["Charges from +3 to −1 were calculated, in a supercell of 84 atoms whose images lie 12.4 Å apart. There, at one mean-value k-point, away from Γ, VASP relaxed 13 defect structures with PBEsol, and then, with r²SCAN+rVV10, the best at each charge that the defect held. A relaxation stops, often at its first step in the second functional, once it is predicted to gain under 4 meV more in the first or 8 meV in the second, and that gain is counted. One that runs out of steps may have up to 50 meV left. The size correction (after Kumagai and Oba) uses a static permittivity of 6.2 to 10.4 by axis.", "Each charge's spin was chosen at a k-point that splits degenerate levels, and in PBEsol unless another came close there, so a higher one may be the true one. Only its likeliest places were calculated, so a lower one may have been missed. Only the nearest neighbours are listed, so longer bonds may be left out.", "The remaining notes are on the crystal's structure and ground state.", "The gap in r²SCAN+rVV10 is typically 20 to 30% too narrow, by our tests."], "caution": "Some of these results are doubtful; see the notes after them.", "structure": {"cell": {"a": 7.134, "b": 11.684, "c": 12.376, "alpha": 105.01, "beta": 107.13, "gamma": 96.34}, "sites": [["P", "2i", 0.0042, 0.4296, 0.3366], ["P", "2i", 0.0362, 0.9495, 0.4209], ["P", "2i", 0.0379, 0.1029, 0.3457], ["P", "2i", 0.0369, 0.4732, 0.7955], ["P", "2i", 0.0467, 0.9887, 0.8463], ["P", "2i", 0.0822, 0.4172, 0.0656], ["P", "2i", 0.1193, 0.8342, 0.9082], ["P", "2i", 0.181, 0.2699, 0.1344], ["P", "2i", 0.2305, 0.6585, 0.3328], ["P", "2i", 0.2344, 0.8273, 0.6478], ["P", "2i", 0.2422, 0.7243, 0.7733], ["P", "2i", 0.2506, 0.1858, 0.6565], ["P", "2i", 0.2574, 0.7756, 0.2233], ["P", "2i", 0.2898, 0.3689, 0.3291], ["P", "2i", 0.2981, 0.2406, 0.8481], ["P", "2i", 0.3635, 0.0808, 0.9054], ["P", "2i", 0.3842, 0.6705, 0.089], ["P", "2i", 0.4038, 0.499, 0.129], ["P", "2i", 0.4627, 0.5449, 0.3249], ["P", "2i", 0.4889, 0.9737, 0.7723], ["P", "2i", 0.489, 0.0825, 0.65]], "relaxed_in": "r²SCAN+rVV10", "starting_structure": "a calculated one from the Materials Project"}, "values": {"host_band_gap_eV": 2.34, "stable_charges": [1, 0, -1], "transition_levels": [{"charges": "+1/0", "above_valence_band_eV": null, "below_conduction_band_eV": null}, {"charges": "0/-1", "above_valence_band_eV": null, "below_conduction_band_eV": null}]}, "ground_state": {"method": "r²SCAN+rVV10", "program": "our DFT code", "energy_above_hull_meV_per_atom": 0, "magnetic_order": "none"}, "notes_on_the_results": {"notes": ["VASP then ran HSE06 on three of the defect's structures and on the perfect cell, with the atoms held. Those are the states that were stable in r²SCAN or might become so, with any other spin that lay lowest in PBEsol but that neither of the two could hold, and the hybrid hasn't tested any other charge. The valence-band top is the perfect cell's highest level, moved by r²SCAN's step from its k-point to the true top, and the gap of 2.3 eV is HSE06's by our DFT code.", "A carrier is widely spread in the hybrid. In so small a cell its exchange with itself and the size correction then make its level too deep, so that isn't settled.", "As the Fermi level rises through the gap, the defect's charge goes from +1 to 0, then −1. (+1/0) isn't settled, and came out 2.15 eV above the valence-band top and 0.20 eV below the conduction-band bottom. (0/−1) isn't settled, and came out 2.21 eV above the valence-band top and 0.13 eV below the conduction-band bottom.", "Counting from the valence-band top, the study from r²SCAN+rVV10's energies, in the same gap, has (+1/−1) at 2.08 eV.", "At a charge of +1, it has 3 P at 2.21 to 2.24 Å. At a charge of 0, with one unpaired electron, it has 3 P at 2.19 to 2.23 Å. At a charge of −1, it has 3 P at 2.22 to 2.32 Å, and one P atom has moved 0.7 Å towards it.", "At a charge of 0 a carrier has a wide orbital, which in so small a cell gains up to 0.07 eV too much by exchange with itself, so it may be bound that much less.", "At a charge of +3 at least one starting structure didn't settle, or rearranged the whole cell, and is left out. Where Cu has a partly filled d or f shell, its levels are less sure, since its structures and spins come from semilocal functionals, and a hybrid too can misplace such a shell."]}, "run_times": {"this_property": ["Our DFT code, r²SCAN single point, 2 runs (42 atoms): 10 s (12 k-points) and 19 s (48 k-points) on 16 vCPUs (AMD EPYC).", "Our DFT code, r²SCAN single point with band energies, 4 runs (42 atoms, 12 k-points): from 16 s (bands at 15 k-points) to 51 s (bands at 74 k-points) on 16 vCPUs (AMD EPYC), summing to 2.4 min.", "Our DFT code, HSE06 single point with band energies (42 atoms, 6 k-points, bands at 8 k-points): 7.3 min on 32 vCPUs (AMD EPYC).", "Our DFT code, r²SCAN single point with band energies (42 atoms, 24 k-points, bands at 4 k-points): 14 s on 16 vCPUs (AMD EPYC).", "Our DFT code, r²SCAN DFPT Γ-point phonons, permittivity and Born charges with their ground state (42 atoms, 24 k-points, further k-points of its own for the field's response): 6.0 min on 16 vCPUs (AMD EPYC).", "pydefect, finite-size charge corrections, 16 runs: 2 to 4 s each on 4 vCPUs (AMD EPYC), summing to 51 s.", "Its runs, timed or not, include those on the perfect crystal, and the semilocal search for the defect's structures."]}}